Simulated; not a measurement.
{"material": "amorphous As₁₇Se₈₃", "family": "selector and phase-change alloys", "design": {"base": "Se", "second": "As", "second_percent": 17, "third": null, "third_percent": 0, "fourth": null, "fourth_percent": 0}, "nominal_atomic_percent": {"As": 17.0, "Se": 83.0}, "method": "One cell of this glass, which learned potentials quenched from the melt and DFT then relaxed. One cell's values scatter about the glass's. The melts were cooled under a load, which was chosen to bring six trial glasses near their measured densities. So fast a quench leaves more disorder than a real glass has, and the composition may really crystallise or unmix. VASP then calculated the cells in r²SCAN+rVV10 at one k-point, without spin. A cell counts as relaxed if no force is over 0.15 eV/Å. A learned potential proposes how the ions follow a strain or a field, and directions in which it slides are pinned. That can leave one cell's modulus a fifth too high. The moduli are Voigt's averages, an upper bound. Neighbours are counted within 0.4 Å of the sum of their covalent radii but not across four-membered rings, and their means are over the atoms. The mean bond length averages each kind of bond's median. The formation energy is from the elements' crystals and molecules, whose runs had their own cutoff and k-meshes, with no correction. The electrons' responses are plain r²SCAN's. The spectrum is of independent electrons on a finer mesh, with the empty bands raised by HSE06's shift. Tauc's line is fitted where α is 100,000 to 400,000 per cm. The index is at 1550 nm, from that spectrum alone. The index leaves out the defects' absorption, below the Tauc gap or under 0.25 eV in r²SCAN. A nearly gapless cell's index can be a fifth from the others'.", "check_against_measurements": {"summary": "Against measurements on chalcogenide films and glasses, this method's mean error, and its root-mean-square error in a change, were: density 3% low and 4% (32 cases, and 1 with no value); Young's modulus 14% low and 20% (32 cases); index 7% high and 11% (18 cases); dielectric constant κ 4% high and 24% (8 cases, and 2 with no value); Tauc gap 22% low and 29% (27 cases). Over amorphous materials of all sorts, they were 1% high and 2% for 50 bond lengths, and 1% high and 13% for 53 coordination numbers. Between like materials the Tauc gap did no better than predicting no change. There were too few cases to judge dielectric constant κ. No formation energy or thermal conductivity was compared.", "properties": {"density": {"bar": "met", "least_change_taken_as_resolved": "10%"}, "Young's modulus": {"bar": "missed, with an error in a change of 20%, against a bar of 13% and 44% for predicting no change", "least_change_taken_as_resolved": "22%"}, "refractive index": {"bar": "missed, with an error in a change of 11%, against a bar of 3.5% and 22% for predicting no change", "least_change_taken_as_resolved": "13%"}, "mean bond length": {"bar": "missed, with an error in a change of 2.7% among films, against a bar of 2% and 22% for predicting no change", "least_change_taken_as_resolved": "4%"}, "mean coordination number": {"bar": "missed, with an error in a change of 13% (15% among films), against a bar of 10% and 69% for predicting no change", "least_change_taken_as_resolved": "17%"}}, "failed": {"Tauc gap, between like materials": "an error in a change of 29%, against a bar of 9% and 24% for predicting no change"}}, "atoms_in_the_cell": {"As": 16, "Se": 81}, "density_g_per_cm3": 4.256, "youngs_modulus_gpa": 13.606, "mean_coordination": 2.165, "mean_bond_length_angstrom": 2.39, "formation_energy_ev_per_atom": 0.04, "bulk_modulus_gpa": 10.688, "shear_modulus_gpa": 5.282, "failures": [], "structure_from_the_learned_potential": {"cubic_cell_side_angstrom": 14.358, "positions_angstrom": {"As": [[8.207, 8.656, 10.394], [6.906, 13.998, 9.67], [6.813, 3.88, 7.24], [5.175, 7.525, 11.025], [4.589, 1.883, 11.674], [12.716, 13.455, 5.812], [4.358, 4.148, 4.534], [2.771, 11.426, 3.281], [10.169, 6.455, 12.42], [13.832, 3.026, 10.63], [2.876, 0.734, 0.109], [14.302, 4.869, 0.803], [9.977, 1.658, 4.727], [0.408, 6.247, 11.266], [0.099, 6.01, 7.573], [13.201, 7.7, 14.247]], "Se": [[1.979, 1.857, 2.054], [1.574, 12.83, 4.845], [13.854, 7.735, 5.989], [14.122, 11.508, 5.6], [8.326, 10.001, 3.869], [3.957, 1.691, 4.581], [14.255, 9.892, 14.261], [5.583, 11.087, 10.785], [12.311, 13.705, 3.434], [4.754, 0.212, 8.717], [9.536, 2.013, 13.448], [1.458, 9.447, 3.223], [5.47, 5.217, 10.33], [9.647, 8.556, 6.943], [12.09, 1.666, 3.587], [10.711, 11.074, 14.007], [1.523, 13.089, 0.054], [10.416, 9.122, 9.791], [4.996, 3.91, 12.704], [4.842, 7.194, 13.417], [5.177, 11.408, 8.35], [2.591, 5.948, 7.375], [12.311, 3.766, 8.898], [4.7, 14.129, 1.354], [3.403, 9.306, 6.439], [9.872, 6.941, 1.157], [9.854, 4.664, 1.836], [11.048, 3.217, 0.433], [2.115, 9.565, 11.64], [10.35, 13.823, 8.533], [5.535, 12.744, 13.998], [12.684, 2.111, 7.283], [5.487, 8.099, 2.733], [8.514, 1.316, 2.843], [8.691, 4.061, 10.54], [9.912, 6.072, 10.037], [6.073, 6.027, 7.97], [11.806, 8.092, 1.838], [14.156, 13.504, 8.976], [1.084, 11.599, 8.55], [7.393, 8.836, 7.287], [9.212, 12.258, 1.08], [11.069, 12.655, 12.352], [6.689, 4.355, 4.884], [4.381, 2.472, 9.304], [2.587, 7.22, 13.983], [12.305, 6.226, 5.105], [10.273, 2.445, 11.267], [0.015, 2.436, 0.895], [10.829, 12.274, 6.813], [2.511, 11.574, 10.454], [9.895, 4.06, 5.001], [1.443, 4.373, 10.115], [7.199, 14.048, 3.896], [0.961, 5.471, 2.924], [12.571, 14.324, 13.092], [3.077, 7.109, 5.446], [12.947, 4.775, 12.028], [8.394, 0.645, 7.992], [6.922, 1.161, 11.504], [5.863, 0.691, 5.522], [6.383, 5.974, 1.959], [7.218, 11.281, 7.331], [7.882, 11.009, 10.883], [1.958, 4.892, 13.876], [2.912, 7.898, 10.194], [0.337, 13.535, 12.438], [9.284, 4.124, 7.262], [11.856, 8.24, 12.291], [0.597, 2.105, 6.756], [13.855, 7.45, 9.363], [13.98, 10.445, 2.164], [1.326, 0.924, 8.694], [6.438, 9.772, 1.437], [4.768, 10.548, 14.189], [9.541, 8.15, 4.5], [4.552, 4.564, 2.114], [9.897, 11.712, 3.22], [8.29, 7.898, 12.747], [4.479, 10.472, 4.75], [13.774, 4.512, 4.373]]}}, "structure_relaxed_by_dft": {"cubic_cell_side_angstrom": 14.364, "positions_angstrom": {"As": [[8.419, 8.924, 10.383], [6.751, 13.51, 9.305], [7.082, 3.545, 7.382], [5.233, 7.992, 11.073], [4.503, 1.585, 11.098], [12.402, 13.618, 5.526], [4.479, 3.962, 4.824], [2.586, 11.72, 3.284], [10.297, 6.419, 12.328], [13.882, 2.872, 10.82], [2.774, 0.598, 0.192], [0.549, 5.096, 1.196], [10.157, 2.006, 4.648], [0.487, 6.109, 11.503], [14.355, 6.185, 7.693], [13.217, 7.621, 14.221]], "Se": [[1.684, 1.613, 2.073], [1.438, 13.019, 5.019], [13.852, 8.201, 6.54], [13.907, 11.74, 5.551], [8.622, 9.99, 3.726], [4.112, 1.527, 4.51], [14.188, 9.876, 14.346], [5.437, 10.563, 11.147], [12.283, 14.072, 3.153], [4.524, 13.995, 8.424], [9.351, 2.121, 13.481], [1.333, 9.687, 3.316], [4.547, 4.967, 9.818], [10.097, 8.638, 6.881], [12.315, 2.018, 3.568], [10.585, 11.159, 13.496], [1.55, 12.861, 14.351], [10.597, 9.307, 9.761], [5.119, 3.835, 11.809], [5.221, 7.269, 13.378], [5.111, 10.303, 8.483], [2.521, 6.188, 7.406], [12.408, 3.7, 9.064], [4.726, 14.21, 1.421], [3.046, 9.756, 6.379], [9.668, 6.977, 1.03], [9.592, 4.759, 1.867], [10.824, 3.272, 0.556], [1.999, 9.834, 11.772], [10.126, 13.22, 8.211], [5.362, 12.635, 14.142], [12.488, 2.067, 7.389], [5.454, 8.207, 3.154], [8.676, 1.568, 2.762], [8.814, 4.12, 10.44], [10.026, 6.141, 9.933], [6.461, 5.589, 8.6], [11.657, 8.023, 1.701], [13.827, 13.563, 9.184], [0.759, 11.682, 8.64], [7.832, 8.276, 7.089], [8.972, 11.993, 0.657], [11.103, 13.001, 12.146], [6.826, 4.181, 5.077], [4.324, 1.965, 8.725], [3.022, 7.444, 14.171], [13.092, 7.212, 4.461], [10.28, 2.496, 11.372], [0.183, 2.733, 0.656], [10.549, 12.162, 6.156], [2.415, 11.652, 10.313], [10.067, 4.386, 5.076], [1.43, 4.264, 10.219], [7.519, 14.152, 3.755], [1.661, 5.062, 3.354], [12.685, 0.042, 13.145], [2.892, 7.455, 5.534], [13.043, 4.658, 12.268], [8.354, 0.384, 7.934], [6.763, 0.701, 11.14], [6.043, 0.554, 5.407], [6.327, 6.13, 2.261], [7.02, 10.548, 7.262], [7.673, 10.978, 11.62], [2.358, 5.136, 13.998], [2.903, 8.103, 10.457], [0.399, 13.47, 12.407], [9.49, 4.059, 7.355], [11.916, 8.257, 12.284], [0.38, 1.923, 6.799], [13.88, 7.43, 9.675], [13.772, 10.449, 2.216], [1.063, 0.901, 8.853], [6.247, 9.808, 1.672], [4.353, 10.612, 0.358], [10.138, 8.357, 4.407], [4.615, 4.561, 2.407], [9.856, 11.84, 2.812], [8.421, 7.901, 12.628], [4.33, 10.806, 4.748], [13.877, 5.033, 4.426]]}}, "run_times": ["melt and quench on a learned NEP in LAMMPS, and an anneal on PET-MAD-S 1.6, 6 runs (97 to 104 atoms): 695 to 974 s each on 4 vCPUs (AMD EPYC, Intel Xeon).", "r²SCAN+rVV10 relaxation in VASP, 6 runs (97 to 104 atoms): 569 to 1,735 s each on 16 vCPUs (Intel Xeon).", "r²SCAN response to a field in VASP, with no result: 119 s on 16 vCPUs (AMD EPYC).", "r²SCAN+rVV10 elastic constants in VASP, 5 runs (97 to 104 atoms): 651 to 1,185 s each on 16 vCPUs (AMD EPYC, Intel Xeon).", "HSE06 levels in VASP, 3 runs (97 to 104 atoms): 146 to 251 s each on 16 vCPUs (AMD EPYC, Intel Xeon).", "r²SCAN optical spectrum in VASP, 3 runs (97 to 104 atoms): 524 to 769 s each on 16 vCPUs (AMD EPYC, Intel Xeon).", "r²SCAN response to a field in VASP, 2 runs (97 to 103 atoms): 1,177 to 1,914 s each on 16 vCPUs (AMD EPYC, Intel Xeon).", "r²SCAN+rVV10 force constants in VASP, 2 runs (97 to 103 atoms): 602 to 726 s each on 16 vCPUs (AMD EPYC)."]}